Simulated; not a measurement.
{"formula": "Ac2UAs2N2", "space_group": "C2/m", "property": "electric field gradients and quadrupole couplings", "method": {"name": "r²SCAN", "program": "dft", "known_error": "In our tests on 74 crystals, 83 quadrupole couplings of various elements lay typically 10% from the measured ones, and within 25% four times in five, though small ones can be far off."}, "notes": ["The gradients are for atoms at rest. Vzz is the tensor's principal value of largest size. A coupling is the size of eQVzz/h, for the isotope's tabulated quadrupole moment Q (Stone, IAEA, INDC(NDS)-0833, 2021). The gradients are calculated with harder PAW data than usual, which can change the gradients at elements other than U by about a tenth.", "Spin–orbit coupling is left out, which can move the gradients at and beside U. In our tests it moved some heavy elements' by next to nothing, and Bi's in Bi₂Se₃ by over half.", "The remaining notes are on the crystal's structure and ground state.", "In our tests against measurement, r²SCAN bound U₂N₃ too strongly, by 0.12 to 0.15 eV per atom, though it had UN's formation energy right."], "values": {"sites": {"Ac": {"Vzz_1e21_V_per_m2": 14.5, "asymmetry": 0.42}, "U": {"Vzz_1e21_V_per_m2": 26.7, "asymmetry": 0.54, "Vzz_axis": "towards a neighbouring N"}, "As": {"Vzz_1e21_V_per_m2": 1.82, "asymmetry": 0.79, "isotope": "75As", "quadrupole_coupling_size_MHz": 13.7, "highest_NQR_line_MHz": 7.54}, "N": {"Vzz_1e21_V_per_m2": -0.92, "asymmetry": 0.48, "isotope": "14N", "quadrupole_coupling_size_MHz": 0.452, "highest_NQR_line_MHz": 0.393}}}, "structure": {"cell": {"a": 12.183, "b": 4.202, "c": 7.384, "beta": 120.47}, "sites": [["Ac", "4i", 0.1883, 0, 0.7208], ["U", "2a", 0, 0, 0], ["As", "4i", 0.4465, 0, 0.6911], ["N", "4i", 0.1752, 0, 0.0753]], "relaxed_in": "r²SCAN", "starting_structure": "a calculated one from the Alexandria database"}, "ground_state": {"method": "r²SCAN", "program": "dft", "energy_above_hull_meV_per_atom": 12, "magnetic_order": "none"}, "notes_on_the_results": {"notes": ["The remaining notes are on the crystal's structure and ground state.", "At its size, the gap in r²SCAN is typically 20 to 40% too narrow, by our tests, and can be under half the real one."]}, "run_times": {"this_property": ["r²SCAN single point with electric field gradients (7 atoms, 225 k-points, 800 eV cutoff): 69 s on 4 vCPUs (Intel Xeon)."]}}